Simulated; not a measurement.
{"formula": "La2MoO6", "space_group": "I4_1/acd", "property": "surface energy and band edges", "of": {"face": "(1 1 6)", "termination": "O, with 2 O at 0.96 Å beneath it as cut"}, "method": {"name": "r²SCAN on a slab", "program": "dft", "known_error": "In our r²SCAN tests on ten faces, ionisation energies were 0.8 eV too low on average and up to 1.7 (MgO and ZnO), and seven faces' affinities 0.4 eV off on average and up to 1.2; the surface energy is untested."}, "notes": ["The band edges are the crystal's own, and leave out the face's states in the gap.", "The cut isn't flat, but goes round some atoms.", "The cut breaks 14.5 La–O (2.37 to 2.72 Å) bonds per nm², for the two new faces together.", "The slab is bare and stoichiometric. A learned potential (PET-OMat) chose its cut and starting positions, from which r²SCAN relaxed it, with its middle held. A reconstruction may have been missed.", "The remaining notes are on the crystal's structure and ground state.", "In a wide-gap oxide of Ti, V, Nb, Ta, Mo or W, the gap in r²SCAN is typically 0 to 15% below the measured edge of absorption, by our tests."], "caution": "Some of these results are doubtful; see the notes after them.", "structure": {"origin_choice": 2, "cell": {"a": 5.8, "c": 32.116}, "sites": [["La", "16d", 0, 0.25, 0.0385], ["Mo", "8a", 0, 0.25, 0.375], ["O", "16e", 0.2439, 0, 0.25], ["O", "32g", 0.1667, 0.0816, 0.8398]], "relaxed_in": "r²SCAN", "starting_structure": "a calculated one from the Materials Project", "slab": {"atoms": 216, "thickness_A": 19.5, "surface_cell": {"a": 8.2, "b": 20.23, "gamma": 90.0}}}, "values": {"surface_energy_J_per_m2": 0.6, "ionisation_energy_eV": 6.47, "electron_affinity_eV": 3.42, "gap_at_face_eV": 2.93, "filled_surface_states_above_valence_top_eV": 0.13, "tensile_surface_stress_averaged_over_directions_N_per_m": 1.5, "outer_atoms_move_out_from_slab_middle_A": {"O": -0.27}}, "ground_state": {"method": "r²SCAN", "program": "dft", "energy_above_hull_meV_per_atom": 0, "magnetic_order": "none"}, "notes_on_the_results": {"notes": ["Relaxing moves O atoms by up to 1.0 Å, so the values are of a face that has rearranged, and may no longer end as it was cut.", "A calculation of the band edges in HSE06 failed."]}, "run_times": {"this_property": ["The learned potential PET-OMat, first guess at the structure, which DFT may not use (36 atoms): 7 s on 4 vCPUs (AMD EPYC).", "The learned potential PET-OMat, screening and relaxations of candidate slabs, 4 runs: from 3.9 min (at most 128 atoms, 1 face) to 14 min (at most 128 atoms, 8 faces) on 16 vCPUs (AMD EPYC), summing to 34 min.", "r²SCAN relaxation in a fixed cell, 6 runs (cell with vacuum): from 31 s (72 atoms, 3 k-points, 7 steps) to 3.1 min (216 atoms, 2 k-points, 6 steps) on 16 vCPUs (AMD EPYC), summing to 9.2 min.", "r²SCAN single point, 9 runs (cell with vacuum): from 17 s (72 atoms, 3 k-points) to 2.1 min (180 atoms, 6 k-points) on 16 vCPUs (AMD EPYC), summing to 8.9 min.", "r²SCAN single point, 3 runs (36 atoms): from 28 s (24 k-points) to 40 s (40 k-points) on 4 vCPUs (AMD EPYC), summing to 1.8 min.", "r²SCAN single point with band energies, 3 runs (cell with vacuum): from 2.7 min (108 atoms, 8 k-points, bands at 22 k-points) to 4.9 min (216 atoms, 3 k-points, bands at 10 k-points) on 16 vCPUs (AMD EPYC), summing to 12 min.", "r²SCAN single point with band energies (36 atoms, 25 k-points, bands at 1 k-point): 19 s on 4 vCPUs (AMD EPYC).", "HSE06 single point with band energies (36 atoms, 25 k-points, bands at 3 k-points): 46 s on 16 vCPUs (AMD EPYC).", "HSE06 single point, out of memory (144 atoms, 2 k-points, cell with vacuum): 57 s on 16 vCPUs (AMD EPYC).", "HSE06 single point, 2 runs (cell with vacuum): 23 min (72 atoms, 3 k-points) and 89 min (108 atoms, 2 k-points) on 32 vCPUs.", "Together these used 77 vCPU-hours.", "These runs were for 3 cuts of its faces together."]}}